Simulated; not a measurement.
{"formula": "Ba7Rh(BO3)6", "space_group": "R-3", "property": "band gap and magnetic moments under pressure", "method": {"name": "r²SCAN, from cells of slightly less and more volume with the shape and atoms relaxed, at 0 K", "program": "dft", "known_error": "In our tests of r²SCAN on nine mostly stiff crystals without moments, the gap's dE/d ln V was on average 1.0 eV from the measured one and its dE/dP 7 meV per GPa, though a soft crystal's error per GPa can be many times that, and those tests say nothing of a magnet's slopes."}, "notes": ["The remaining notes are on the crystal's structure and ground state.", "r²SCAN can choose the wrong magnetic order, or give one to a crystal that really has none."], "caution": "Some of these results are doubtful; see the notes after them.", "values": {"gap_slope_with_pressure_meV_per_GPa": -3.5, "gap_slope_with_log_volume_eV": 0.24, "least_direct_gap_slope_with_log_volume_eV": 0.09, "log_moment_slope_with_log_volume": null, "hydrostatic_bulk_modulus_GPa": 69.2}, "structure": {"cell": {"a": 13.04, "c": 9.56}, "sites": [["Ba", "3a", 0, 0, 0], ["Ba", "18f", 0.0374, 0.4688, 0.2999], ["Rh", "3b", 0, 0, 0.5], ["B", "18f", 0.0575, 0.1885, 0.2538], ["O", "18f", 0.0086, 0.2535, 0.2058], ["O", "18f", 0.0313, 0.1474, 0.3937], ["O", "18f", 0.035, 0.8653, 0.1772]], "relaxed_in": "r²SCAN", "starting_structure": "a guess, made by putting other elements into another crystal's structure, and relaxing or resizing it with learned potentials"}, "ground_state": {"method": "r²SCAN", "program": "dft", "energy_above_hull_meV_per_atom": 0, "band_gap_eV": 0.45, "magnetic_order": "ferromagnetic", "kind_of_order_is_decided_in_this_method": false}, "notes_on_the_results": {"notes": ["With 2% less and more volume (steps of 0.02 in ln V), and the shape and atoms relaxed, in the same magnetic order, the pressure changes by +1.46 and −1.31 GPa, which is a bulk modulus of 69.2 GPa. Each 1% of volume changes a by 0.44% and c by 0.12%.", "The r²SCAN gap changes by −5 meV when squeezed and by +5 meV when stretched, so dE/d ln V is 0.24 eV and dE/dP is −3.5 meV per GPa.", "The least direct gap changes by −2 meV when squeezed and by +2 meV when stretched, so its dE/d ln V is 0.09 eV and its dE/dP is −1.3 meV per GPa.", "The moments are too weak for a slope, at 0.035 μB per atom. From the squeezed cell to the stretched one, the integral of the spin density's size is 0.035, 0.035 and 0.036 μB per atom.", "A slope of under 1 eV in the volume is within the method's error, so even its sign is unsure.", "The remaining notes are on the crystal's structure and ground state.", "The magnetic order is undecided, since the lowest states are too close to rank with confidence. The spins lie 8.1 Å or more apart and hardly couple, so they would be paramagnetic at all but the lowest temperatures.", "A distortion to a lower symmetry strains the crystal by up to 0.7% and shifts atoms by up to 0.05 Å, which is averaged out in the structure that is given.", "Without a U, the gap in r²SCAN of a compound with moments on an open d shell can be several times too narrow.", "The ground state leaves out spin–orbit coupling, which is strong on Rh, and can change or remove the moments, and with them the order and any gap."]}, "run_times": {"this_property": ["r²SCAN relaxation in a fixed cell, 9 runs (32 atoms, 96 k-points, spin-polarised): from 49 s (1 step) to 3.7 min (6 steps) on 16 vCPUs (AMD EPYC), summing to 23 min.", "r²SCAN single point with band energies, 3 runs (32 atoms, 96 k-points, bands at 54 k-points, spin-polarised): 45 to 68 s each on 16 vCPUs (AMD EPYC), summing to 3.0 min.", "Together these used 7.1 vCPU-hours."]}}